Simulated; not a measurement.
{"material": "β-Ga₂O₃/β-Al₁.₂₅In₀.₅Ga₀.₂₅O₃ on β-Al₀.₅Ga₁.₅O₃(010)", "family": "junctions of β-Ga₂O₃'s alloys", "design": {"substrate": "beta-Al0.5Ga1.5O3", "face": "010", "first": "beta-Ga2O3", "second": "beta-Al1.25In0.5Ga0.25O3"}, "junction": "β-Ga₂O₃/β-Al₁.₂₅In₀.₅Ga₀.₂₅O₃ on β-Al₀.₅Ga₁.₅O₃(010)", "structure": "β-gallia", "substrate": "β-Al₀.₅Ga₁.₅O₃", "face": "(010)", "method": {"program": "dft", "version": "0.2.0 for most permittivities and relaxations of superlattices", "settings": "PAW at 520 eV. Each layer is relaxed in r²SCAN as a strained bulk crystal. Its band edges are those of a dielectric-dependent hybrid, which is PBE0 with its share of exact exchange set once to the inverse of the layer's electronic permittivity in r²SCAN. r²SCAN adds the shifts from a finer k-mesh and from spin–orbit coupling. The potentials at the atoms of an r²SCAN superlattice line up the two layers, whose middles are held while the interfaces relax, and the barriers are the mean of its two interfaces'."}, "check_against_measurements": {"summary": "The barrier for electrons was compared with 10 measured junctions of β-(Al,Ga)₂O₃ on β-Ga₂O₃ (Bhuiyan et al., 2020, 2021 and 2023; Wakabayashi et al., 2018), each a valence offset from photoemission plus measured gaps, with up to 52% Al, which was rounded to eighths. Its mean error was 0.07 eV in a value and 0.12 eV in a change between two junctions, but nine of the ten come from one laboratory and are uncertain by 0.15 to 0.2 eV, and four are on (100), which isn't offered here since its calculated value depends by up to 0.2 eV on where the alloy's cell is cut. The barrier for holes, on which the type of alignment rests, failed its check, and the face's effect, alloys with In or more Al, other substrates and the gaps are unchecked.", "properties": {"barrier for electrons": {"bar": "met", "least_change_taken_as_resolved": "0.2 eV"}}, "failed": {"barrier for holes": "an error in a change of 0.133 eV, against a bar of 0.06 and 0.125 for predicting no change"}}, "warnings": "An alloy is one small ordered cell, the interfaces are undoped, and the atoms don't vibrate. Whether a layer could be grown, or would relax its strain, separate or take another structure, is untested.", "definitions": "The barrier for electrons is the second layer's conduction edge less the first's, and that for holes is the first's valence edge less the second's. Of the four methods, the last is the result, and the only one that the check against measurements speaks of. The substrate only sets the lattice in the plane. Strain is positive under tension, against a lattice that in an alloy is interpolated linearly between calculated ones.", "barriers_from_the_first_layer_into_the_second_eV": {"r²SCAN": {"electrons": 0.327, "holes": -0.125}, "HSE06": {"electrons": 0.225, "holes": -0.104}, "dielectric-dependent hybrid": {"electrons": 0.343, "holes": 0.136}, "that hybrid with spin–orbit coupling": {"electrons": 0.343, "holes": 0.137}}, "calculated_alignment": "straddling (type I)", "layers": [{"material": "β-Ga₂O₃", "is_an_ordered_model_of_an_alloy": false, "strains_along_the_cell_vectors_in_the_plane_percent": [-0.83, -0.91], "principal_strains_in_the_plane_percent": [-0.95, -0.81], "strain_along_the_growth_percent": 0.55, "mean_bonds_A": {"Ga–O": 1.991, "Ga–O in tetrahedra": 1.839}, "electronic_permittivity_r2scan": 3.76, "share_of_exact_exchange": 0.266, "orbitals_of_the_edges_r2scan": {"valence": {"O 2p": 0.986, "Ga 4p": 0.005, "Ga 3d": 0.007}, "conduction": {"O 2s": 0.322, "O 2p": 0.01, "Ga 4s": 0.659, "Ga 4p": 0.008}}, "gap_eV": {"r²SCAN": 3.127, "HSE06": 4.277, "dielectric-dependent hybrid": 5.158, "that hybrid with spin–orbit coupling": 5.159}, "structure_before_relaxing_A": {"symbols": ["O", "O", "O", "O", "O", "O", "O", "O", "O", "O", "O", "O", "Ga", "Ga", "Ga", "Ga", "Ga", "Ga", "Ga", "Ga"], "cell": [[5.761, 0.0, 0.0], [-2.910677, 11.787965, 0.0], [0.0, 0.0, 3.055214]], "positions": [[0.153448, 1.945014, 0.0], [2.739896, 2.039318, 0.0], [0.036881, 5.846831, 0.0], [2.813442, 5.941134, 0.0], [0.110427, 9.748647, 0.0], [2.696875, 9.842951, 0.0], [4.26878, 0.047152, 1.527607], [1.565766, 3.854665, 1.527607], [4.152213, 3.948968, 1.527607], [-1.30189, 7.838997, 1.527607], [1.284557, 7.933301, 1.527607], [-1.418457, 11.740813, 1.527607], [2.962416, 4.007908, 0.0], [-0.112093, 7.780057, 0.0], [1.343246, 1.886074, 1.527607], [1.507077, 9.901891, 1.527607], [4.318034, 1.060917, 0.0], [-1.467711, 10.727048, 0.0], [-0.012373, 4.833066, 1.527607], [2.862695, 6.954899, 1.527607]]}, "structure_after_relaxing_A": {"symbols": ["O", "O", "O", "O", "O", "O", "O", "O", "O", "O", "O", "O", "Ga", "Ga", "Ga", "Ga", "Ga", "Ga", "Ga", "Ga"], "cell": [[5.761, 0.0, 0.0], [-2.910677, 11.787965, 0.0], [0.0, 0.0, 3.055749]], "positions": [[0.147411, 1.95062, 0.0], [2.735464, 2.037589, 0.0], [0.026306, 5.850513, 0.0], [2.824017, 5.937453, 0.0], [0.114859, 9.750376, 0.0], [2.702912, 9.837346, 0.0], [4.279355, 0.04347, 1.527875], [1.570197, 3.856394, 1.527875], [4.158251, 3.943363, 1.527875], [-1.307928, 7.844602, 1.527875], [1.280125, 7.931571, 1.527875], [-1.429032, 11.744495, 1.527875], [2.96342, 4.01699, 0.0], [-0.113097, 7.770975, -0.0], [1.342241, 1.876993, 1.527875], [1.508082, 9.910972, 1.527875], [4.314181, 1.061853, -0.0], [-1.463858, 10.726112, 0.0], [-0.00852, 4.83213, 1.527875], [2.858842, 6.955836, 1.527875]]}}, {"material": "β-Al₁.₂₅In₀.₅Ga₀.₂₅O₃", "is_an_ordered_model_of_an_alloy": true, "strains_along_the_cell_vectors_in_the_plane_percent": [-0.6, -1.6], "principal_strains_in_the_plane_percent": [-2.21, -0.35], "strain_along_the_growth_percent": 1.34, "mean_bonds_A": {"In–O": 2.127, "Al–O": 1.967, "Al–O in tetrahedra": 1.777, "Ga–O in tetrahedra": 1.819}, "electronic_permittivity_r2scan": 3.32, "share_of_exact_exchange": 0.301, "orbitals_of_the_edges_r2scan": {"valence": {"O 2p": 0.968, "Al 3p": 0.019}, "conduction": {"O 2s": 0.275, "O 2p": 0.117, "In 5s": 0.249, "In 5p": 0.023, "Al 3s": 0.176, "Al 3p": 0.01, "Ga 4s": 0.148}}, "gap_eV": {"r²SCAN": 3.329, "HSE06": 4.397, "dielectric-dependent hybrid": 5.637, "that hybrid with spin–orbit coupling": 5.639}, "structure_before_relaxing_A": {"symbols": ["O", "O", "O", "O", "O", "O", "O", "O", "O", "O", "O", "O", "In", "In", "Al", "Al", "Al", "Al", "Al", "Ga"], "cell": [[5.761, 0.0, 0.0], [-2.910677, 11.787965, 0.0], [0.0, 0.0, 3.075743]], "positions": [[0.153448, 1.945014, 0.0], [2.739896, 2.039318, 0.0], [0.036881, 5.846831, 0.0], [2.813442, 5.941134, 0.0], [0.110427, 9.748647, 0.0], [2.696875, 9.842951, 0.0], [4.26878, 0.047152, 1.537871], [1.565766, 3.854665, 1.537871], [4.152213, 3.948968, 1.537871], [-1.30189, 7.838997, 1.537871], [1.284557, 7.933301, 1.537871], [-1.418457, 11.740813, 1.537871], [2.962416, 4.007908, 0.0], [-0.112093, 7.780057, 0.0], [1.343246, 1.886074, 1.537871], [1.507077, 9.901891, 1.537871], [4.318034, 1.060917, 0.0], [-1.467711, 10.727048, 0.0], [-0.012373, 4.833066, 1.537871], [2.862695, 6.954899, 1.537871]]}, "structure_after_relaxing_A": {"symbols": ["O", "O", "O", "O", "O", "O", "O", "O", "O", "O", "O", "O", "In", "In", "Al", "Al", "Al", "Al", "Al", "Ga"], "cell": [[5.761, 0.0, 0.0], [-2.910677, 11.787965, 0.0], [0.0, 0.0, 3.092903]], "positions": [[0.147539, 1.737196, 0.0], [2.695869, 1.807367, 0.0], [0.069675, 5.645428, -0.0], [2.783256, 6.062407, 0.0], [0.151237, 9.982845, -0.0], [2.68919, 10.053936, 0.0], [4.289872, 0.121023, 1.546451], [1.4106, 3.653926, 1.546451], [4.288019, 3.880786, 1.546451], [-1.393889, 7.988849, 1.546451], [1.405691, 8.158451, 1.546451], [-1.449665, 11.67378, 1.546451], [2.916848, 3.936153, 0.0], [-0.042899, 7.81434, -0.0], [1.271976, 1.707283, 1.546451], [1.554398, 10.091798, 1.546451], [4.301925, 0.98203, 0.0], [-1.458332, 10.798441, -0.0], [0.015122, 4.738031, 1.546451], [2.856796, 7.045584, 1.546451]]}}], "superlattice": {"thicknesses_A": {"β-Al₁.₂₅In₀.₅Ga₀.₂₅O₃": 10.8, "β-Ga₂O₃": 10.7}, "atoms_held": [2, 5, 9, 12, 16, 19, 22, 25, 29, 32, 36, 39, 44, 47, 50, 53, 58, 61, 64, 67, 71, 74, 78, 81, 85, 88, 93, 96, 100, 103, 107, 110, 113, 116, 121, 124, 127, 130, 135, 138], "structure_before_relaxing_A": {"symbols": ["O", "O", "O", "O", "O", "O", "O", "O", "O", "O", "O", "O", "O", "O", "O", "O", "O", "O", "O", "O", "O", "O", "O", "O", "O", "O", "O", "O", "O", "O", "O", "O", "O", "O", "O", "O", "O", "O", "O", "O", "O", "O", "In", "In", "In", "In", "In", "In", "In", "Al", "Al", "Al", "Al", "Al", "Al", "Al", "Al", "Al", "Al", "Al", "Al", "Al", "Al", "Al", "Al", "Al", "Ga", "Ga", "Ga", "Ga", "O", "O", "O", "O", "O", "O", "O", "O", "O", "O", "O", "O", "O", "O", "O", "O", "O", "O", "O", "O", "O", "O", "O", "O", "O", "O", "O", "O", "O", "O", "O", "O", "O", "O", "O", "O", "O", "O", "O", "O", "O", "O", "Ga", "Ga", "Ga", "Ga", "Ga", "Ga", "Ga", "Ga", "Ga", "Ga", "Ga", "Ga", "Ga", "Ga", "Ga", "Ga", "Ga", "Ga", "Ga", "Ga", "Ga", "Ga", "Ga", "Ga", "Ga", "Ga", "Ga", "Ga"], "cell": [[5.761, 0.0, 0.0], [-2.910677, 11.787965, 0.0], [0.0, 0.0, 21.520282]], "positions": [[0.147539, 1.737196, 0.0], [0.147539, 1.737196, 3.092903], [0.147539, 1.737196, 6.185806], [0.147539, 1.737196, 9.278709], [2.695869, 1.807367, 3.092903], [2.695869, 1.807367, 6.185806], [2.695869, 1.807367, 9.278709], [0.069675, 5.645428, 0.0], [0.069675, 5.645428, 3.092903], [0.069675, 5.645428, 6.185806], [0.069675, 5.645428, 9.278709], [2.783256, 6.062407, 3.092903], [2.783256, 6.062407, 6.185806], [2.783256, 6.062407, 9.278709], [0.151237, 9.982845, 0.0], [0.151237, 9.982845, 3.092903], [0.151237, 9.982845, 6.185806], [0.151237, 9.982845, 9.278709], [2.68919, 10.053936, 3.092903], [2.68919, 10.053936, 6.185806], [2.68919, 10.053936, 9.278709], [4.289872, 0.121023, 1.546451], [4.289872, 0.121023, 4.639354], [4.289872, 0.121023, 7.732257], [1.4106, 3.653926, 1.546451], [1.4106, 3.653926, 4.639354], [1.4106, 3.653926, 7.732257], [1.4106, 3.653926, 10.82516], [4.288019, 3.880786, 1.546451], [4.288019, 3.880786, 4.639354], [4.288019, 3.880786, 7.732257], [-1.393889, 7.988849, 1.546451], [-1.393889, 7.988849, 4.639354], [-1.393889, 7.988849, 7.732257], [-1.393889, 7.988849, 10.82516], [1.405691, 8.158451, 1.546451], [1.405691, 8.158451, 4.639354], [1.405691, 8.158451, 7.732257], [-1.449665, 11.67378, 1.546451], [-1.449665, 11.67378, 4.639354], [-1.449665, 11.67378, 7.732257], [-1.449665, 11.67378, 10.82516], [2.916848, 3.936153, 0.0], [2.916848, 3.936153, 3.092903], [2.916848, 3.936153, 6.185806], [2.916848, 3.936153, 9.278709], [-0.042899, 7.81434, 3.092903], [-0.042899, 7.81434, 6.185806], [-0.042899, 7.81434, 9.278709], [1.271976, 1.707283, 1.546451], [1.271976, 1.707283, 4.639354], [1.271976, 1.707283, 7.732257], [1.554398, 10.091798, 1.546451], [1.554398, 10.091798, 4.639354], [1.554398, 10.091798, 7.732257], [1.554398, 10.091798, 10.82516], [4.301925, 0.98203, 0.0], [4.301925, 0.98203, 3.092903], [4.301925, 0.98203, 6.185806], [4.301925, 0.98203, 9.278709], [-1.458332, 10.798441, 3.092903], [-1.458332, 10.798441, 6.185806], [-1.458332, 10.798441, 9.278709], [0.015122, 4.738031, 1.546451], [0.015122, 4.738031, 4.639354], [0.015122, 4.738031, 7.732257], [2.856796, 7.045584, 1.546451], [2.856796, 7.045584, 4.639354], [2.856796, 7.045584, 7.732257], [2.856796, 7.045584, 10.82516], [0.147411, 1.95062, 12.353035], [0.147411, 1.95062, 15.408784], [0.147411, 1.95062, 18.464533], [2.735464, 2.037589, 12.353035], [2.735464, 2.037589, 15.408784], [2.735464, 2.037589, 18.464533], [2.735464, 2.037589, -0.0], [0.026306, 5.850513, 12.353035], [0.026306, 5.850513, 15.408784], [0.026306, 5.850513, 18.464533], [2.824017, 5.937453, 12.353035], [2.824017, 5.937453, 15.408784], [2.824017, 5.937453, 18.464533], [2.824017, 5.937453, -0.0], [0.114859, 9.750376, 12.353035], [0.114859, 9.750376, 15.408784], [0.114859, 9.750376, 18.464533], [2.702912, 9.837346, 12.353035], [2.702912, 9.837346, 15.408784], [2.702912, 9.837346, 18.464533], [2.702912, 9.837346, -0.0], [4.279355, 0.04347, 10.825161], [4.279355, 0.04347, 13.88091], [4.279355, 0.04347, 16.936659], [4.279355, 0.04347, 19.992408], [1.570197, 3.856394, 13.88091], [1.570197, 3.856394, 16.936659], [1.570197, 3.856394, 19.992408], [4.158251, 3.943363, 10.825161], [4.158251, 3.943363, 13.88091], [4.158251, 3.943363, 16.936659], [4.158251, 3.943363, 19.992408], [-1.307928, 7.844602, 13.88091], [-1.307928, 7.844602, 16.936659], [-1.307928, 7.844602, 19.992408], [1.280125, 7.931571, 10.825161], [1.280125, 7.931571, 13.88091], [1.280125, 7.931571, 16.936659], [1.280125, 7.931571, 19.992408], [-1.429032, 11.744495, 13.88091], [-1.429032, 11.744495, 16.936659], [-1.429032, 11.744495, 19.992408], [2.96342, 4.01699, 12.353035], [2.96342, 4.01699, 15.408784], [2.96342, 4.01699, 18.464533], [-0.113097, 7.770975, 12.353035], [-0.113097, 7.770975, 15.408784], [-0.113097, 7.770975, 18.464533], [-0.113097, 7.770975, -0.0], [1.342241, 1.876993, 10.825161], [1.342241, 1.876993, 13.88091], [1.342241, 1.876993, 16.936659], [1.342241, 1.876993, 19.992408], [1.508082, 9.910972, 13.88091], [1.508082, 9.910972, 16.936659], [1.508082, 9.910972, 19.992408], [4.314181, 1.061853, 12.353035], [4.314181, 1.061853, 15.408784], [4.314181, 1.061853, 18.464533], [-1.463858, 10.726112, 12.353035], [-1.463858, 10.726112, 15.408784], [-1.463858, 10.726112, 18.464533], [-1.463858, 10.726112, -0.0], [-0.00852, 4.83213, 10.825161], [-0.00852, 4.83213, 13.88091], [-0.00852, 4.83213, 16.936659], [-0.00852, 4.83213, 19.992408], [2.858842, 6.955836, 13.88091], [2.858842, 6.955836, 16.936659], [2.858842, 6.955836, 19.992408]]}, "structure_after_relaxing_A": {"symbols": ["O", "O", "O", "O", "O", "O", "O", "O", "O", "O", "O", "O", "O", "O", "O", "O", "O", "O", "O", "O", "O", "O", "O", "O", "O", "O", "O", "O", "O", "O", "O", "O", "O", "O", "O", "O", "O", "O", "O", "O", "O", "O", "In", "In", "In", "In", "In", "In", "In", "Al", "Al", "Al", "Al", "Al", "Al", "Al", "Al", "Al", "Al", "Al", "Al", "Al", "Al", "Al", "Al", "Al", "Ga", "Ga", "Ga", "Ga", "O", "O", "O", "O", "O", "O", "O", "O", "O", "O", "O", "O", "O", "O", "O", "O", "O", "O", "O", "O", "O", "O", "O", "O", "O", "O", "O", "O", "O", "O", "O", "O", "O", "O", "O", "O", "O", "O", "O", "O", "O", "O", "Ga", "Ga", "Ga", "Ga", "Ga", "Ga", "Ga", "Ga", "Ga", "Ga", "Ga", "Ga", "Ga", "Ga", "Ga", "Ga", "Ga", "Ga", "Ga", "Ga", "Ga", "Ga", "Ga", "Ga", "Ga", "Ga", "Ga", "Ga"], "cell": [[5.761, 0.0, 0.0], [-2.910677, 11.787965, 0.0], [0.0, 0.0, 21.520282]], "positions": [[0.116993, 1.80099, 0.091513], [0.139133, 1.755653, 3.110648], [0.147539, 1.737196, 6.185806], [0.110228, 1.803271, 9.209237], [2.700558, 1.83715, 3.099268], [2.695869, 1.807367, 6.185806], [2.716014, 1.849275, 9.216121], [0.057564, 5.821248, 0.095297], [0.093478, 5.658461, 3.125556], [0.069675, 5.645428, 6.185806], [0.050782, 5.664688, 9.201702], [2.832396, 6.111544, 3.061678], [2.783256, 6.062407, 6.185806], [2.818255, 6.101975, 9.297226], [0.144014, 9.817512, 0.050744], [0.14405, 9.960099, 3.089036], [0.151237, 9.982845, 6.185806], [0.135932, 9.942562, 9.29144], [2.69184, 10.005625, 3.100294], [2.68919, 10.053936, 6.185806], [2.687448, 9.992168, 9.262127], [4.279781, 0.075325, 1.572977], [4.289872, 0.121023, 4.639354], [4.285611, 0.093915, 7.721266], [1.428088, 3.706429, 1.543214], [1.4106, 3.653926, 4.639354], [1.431194, 3.667131, 7.736618], [1.522312, 3.777263, 10.908145], [4.321767, 3.917056, 1.543178], [4.288019, 3.880786, 4.639354], [4.284939, 3.872006, 7.738258], [-1.311057, 7.946373, 1.397791], [-1.393889, 7.988849, 4.639354], [-1.399651, 8.012833, 7.74099], [-1.351756, 7.909862, 10.98472], [1.344652, 8.097016, 1.477588], [1.405691, 8.158451, 4.639354], [1.380732, 8.147454, 7.747002], [-1.447548, 11.717843, 1.621867], [-1.449665, 11.67378, 4.639354], [-1.453084, 11.678635, 7.729847], [-1.437819, 11.690298, 10.750997], [2.974177, 3.974015, -0.025116], [2.928448, 3.98185, 3.081217], [2.916848, 3.936153, 6.185806], [2.95275, 3.988007, 9.316605], [-0.065251, 7.792625, 3.056417], [-0.042899, 7.81434, 6.185806], [-0.091142, 7.785263, 9.331578], [1.293578, 1.760139, 1.594965], [1.271976, 1.707283, 4.639354], [1.294595, 1.729648, 7.709302], [1.509373, 10.025671, 1.593378], [1.554398, 10.091798, 4.639354], [1.548324, 10.060073, 7.712445], [1.509359, 10.009356, 10.768044], [4.300054, 0.993613, 0.067211], [4.29749, 0.993325, 3.098254], [4.301925, 0.98203, 6.185806], [4.295332, 0.987446, 9.239594], [-1.467066, 10.777997, 3.116414], [-1.458332, 10.798441, 6.185806], [-1.471148, 10.76334, 9.242338], [0.037352, 4.8018, 1.562471], [0.015122, 4.738031, 4.639354], [0.018093, 4.719442, 7.703976], [2.872964, 7.089135, 1.492594], [2.856796, 7.045584, 4.639354], [2.850132, 7.059293, 7.736007], [2.845203, 7.015322, 10.897606], [0.148937, 1.880237, 12.337706], [0.147411, 1.95062, 15.408784], [0.147962, 1.894322, 18.466193], [2.721538, 1.998342, 12.361531], [2.735464, 2.037589, 15.408784], [2.722845, 2.022349, 18.467315], [2.718452, 1.850484, 0.090968], [0.049304, 5.890092, 12.340462], [0.026306, 5.850513, 15.408784], [0.057511, 5.884464, 18.457396], [2.805839, 5.915168, 12.36439], [2.824017, 5.937453, 15.408784], [2.828548, 5.944229, 18.4736], [2.808694, 6.05683, -0.003627], [0.135915, 9.807319, 12.316937], [0.114859, 9.750376, 15.408784], [0.120829, 9.7698, 18.466738], [2.651165, 9.932849, 12.276817], [2.702912, 9.837346, 15.408784], [2.691432, 9.84663, 18.489515], [2.663795, 9.931875, 0.092355], [4.280741, 0.066697, 10.755145], [4.270847, 0.054038, 13.880494], [4.279355, 0.04347, 16.936659], [4.279089, 0.095681, 20.06131], [1.560071, 3.846764, 13.886517], [1.570197, 3.856394, 16.936659], [1.514103, 3.801345, 19.922126], [4.213867, 3.886722, 10.978477], [4.166956, 3.950854, 13.905111], [4.158251, 3.943363, 16.936659], [4.246634, 3.917791, 19.848788], [-1.313146, 7.859915, 13.902721], [-1.307928, 7.844602, 16.936659], [-1.27248, 7.863851, 19.976658], [1.340354, 8.070092, 10.902657], [1.294424, 7.95209, 13.881233], [1.280125, 7.931571, 16.936659], [1.291553, 7.974902, 20.002099], [-1.437389, 11.721053, 13.869889], [-1.429032, 11.744495, 16.936659], [-1.436016, 11.707478, 20.0124], [2.947014, 3.970786, 12.413075], [2.96342, 4.01699, 15.408784], [2.955364, 3.997427, 18.428113], [-0.084929, 7.832054, 12.41208], [-0.113097, 7.770975, 15.408784], [-0.097121, 7.802005, 18.444991], [-0.060307, 7.817418, -0.039689], [1.28671, 1.791247, 10.773513], [1.333039, 1.84562, 13.870658], [1.342241, 1.876993, 16.936659], [1.273889, 1.814445, 20.033759], [1.521131, 9.943593, 13.858735], [1.508082, 9.910972, 16.936659], [1.51392, 9.972972, 20.040335], [4.298111, 1.03079, 12.319992], [4.314181, 1.061853, 15.408784], [4.29523, 1.049426, 18.483606], [-1.472592, 10.730084, 12.314599], [-1.463858, 10.726112, 15.408784], [-1.46906, 10.728933, 18.467489], [-1.463912, 10.743929, 0.06502], [-0.000581, 4.810424, 10.849694], [-0.005578, 4.847117, 13.867524], [-0.00852, 4.83213, 16.936659], [0.013543, 4.888748, 19.997174], [2.864191, 6.95134, 13.884269], [2.858842, 6.955836, 16.936659], [2.878072, 7.018787, 19.963735]]}}, "run_times": ["r²SCAN relaxation of a strained layer in the DFT code, 2 runs (20 atoms): 35 to 42 s each on 16 vCPUs (AMD EPYC, Intel Xeon).", "r²SCAN bands and permittivity of a strained layer in the DFT code, 2 runs (20 atoms): 166 to 262 s each on 16 vCPUs (AMD EPYC, Intel Xeon).", "r²SCAN, HSE06, dielectric-dependent hybrid and spin–orbit levels of a strained layer in the DFT code, 2 runs (20 atoms): 64 to 72 s each on 16 vCPUs (AMD EPYC).", "r²SCAN relaxation of the superlattice (140 atoms): 150 s on 16 vCPUs (AMD EPYC)."]}